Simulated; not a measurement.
{"formula": "La4CuGa", "space_group": "P2_1/m", "property": "relaxed structure and formation energy", "method": {"name": "r²SCAN", "program": "dft", "known_error": "On alloys and other crystals with few anions or none in our tests, it missed measured formation enthalpies by 0.05 eV per atom and volumes by 1.5% on average. Its competing phases and elements may have used any of our builds. Put on one zero, their energies agreed within 0.13 meV per atom in nine of ten, but about one magnetic run in fifty ended in another state."}, "notes": ["A learned potential took the relaxation's first steps, and DFT finished it. No distortion of lower symmetry was looked for, except any that an order of spins or orbitals brings, so the crystal may be unstable against one.", "The hull is built from a list of measured and predicted phases of these elements, in the same method. Most of those were relaxed by a learned potential and then loosely by DFT, which in a few left the potential's cell as it was.", "In our tests the cohesive energies of 22 transition metals missed by 0.4 eV per atom on average, and a compound carries its elements' errors in proportion.", "The states at the Fermi level are averaged over about 0.1 eV.", "A label such as La1 counts that element's sites, in the structure's order.", "The formation energy is relative to double hcp La, fcc Cu and α-Ga.", "Our list of phases has no other structure of this formula, so none was compared."], "structure": {"cell": {"a": 5.344, "b": 7.369, "c": 8.881, "beta": 98.98}, "sites": [["La", "2e", 0.1664, 0.25, 0.0501], ["La", "2e", 0.791, 0.25, 0.6192], ["La", "4f", 0.3282, 0.5201, 0.7197], ["Cu", "2e", 0.649, 0.25, 0.9455], ["Ga", "2e", 0.2252, 0.25, 0.4126]], "relaxed_in": "r²SCAN", "before_relaxation": {"source": "a calculated one from the Alexandria database", "space_group": "P2_1/m", "cell": {"a": 5.417, "b": 7.308, "c": 8.877, "beta": 99.11}, "sites": [["La", "2e", 0.1608, 0.25, 0.0528], ["La", "2e", 0.7935, 0.25, 0.6212], ["La", "4f", 0.3267, 0.5201, 0.7194], ["Cu", "2e", 0.6427, 0.25, 0.9458], ["Ga", "2e", 0.2261, 0.25, 0.4142]]}}, "values": {"formation_energy_eV_per_atom": -0.262, "energy_above_hull_meV_per_atom": 45, "cohesive_energy_eV_per_atom": 4.01, "band_gap_eV": 0.0, "states_at_fermi_level_per_eV_per_atom": 0.89, "unenhanced_sommerfeld_coefficient_mJ_per_K2_per_mol_of_atoms": 2.1, "density_g_per_cm3": 6.62, "volume_Å3_per_atom": 28.79, "magnetic_order": "none", "dimensions_of_bonding": 3, "is_polar": false, "nearest_neighbours_Å": {"La–Cu": 2.78, "La–Ga": 3.17}, "neighbours": {"La1": "2 Cu at 2.78 and 2.87 Å (142° apart), 1 Ga at 3.19 Å and 9 La at 3.55 to 4.13 Å [2 more Cu at 3.81 Å]", "La2": "1 Cu at 3.11 Å, 4 Ga (1 at 3.17, 1 at 3.28 and 2 at 3.70 Å) and 7 La (6 at 3.40 to 3.49 and 1 at 4.03 Å)", "La3": "2 Cu at 3.14 and 3.41 Å, 3 Ga (1 at 3.29, 1 at 3.35 and 1 at 3.45 Å) and 8 La at 3.39 to 3.98 Å", "Cu": "7 La at 2.78 to 3.41 Å", "Ga": "11 La at 3.17 to 3.70 Å"}, "lowest_mixture_of_other_formulas": [{"formula": "La3Ga", "space_group": "P2_1/c", "share_of_atoms": 0.667, "formation_energy_eV_per_atom": -0.38, "structure_is_from": "our own calculations"}, {"formula": "LaCu", "space_group": "Pnma", "share_of_atoms": 0.333, "formation_energy_eV_per_atom": -0.162, "structure_is_from": "the Materials Project"}], "energy_above_that_mixture_meV_per_atom": 45}, "notes_on_the_results": {"notes": ["No lower state came from starting with parallel or opposed spins."]}, "run_times": {"relaxation_and_ground_state": ["The learned potential PET-MAD, first guess at the structure, which DFT may not use (12 atoms): 15 s on 4 vCPUs (AMD EPYC).", "r²SCAN single point, 2 runs (12 atoms): 18 s (90 k-points, light settings) and 94 s (30 k-points, spin-polarised) on 4 vCPUs (AMD EPYC).", "r²SCAN single point, 10 runs (12 atoms): from 13 s to 35 s (both of those: 90 k-points, spin-polarised, light settings) on 16 vCPUs (AMD EPYC), summing to 3.6 min.", "r²SCAN relaxation (12 atoms, 126 k-points, 7 steps): 28 s on 16 vCPUs (AMD EPYC).", "r²SCAN single point with band energies (12 atoms, 144 k-points, bands at 210 k-points): 24 s on 16 vCPUs (AMD EPYC).", "Together these used 80 vCPU-minutes."]}}